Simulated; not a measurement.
{"formula": "RbAg3Se2", "space_group": "C2/m", "property": "spin–orbit splittings at the band edges", "method": {"name": "r²SCAN with spin–orbit coupling", "program": "dft", "known_error": "In our tests on 11 semiconductors with no atom heavier than tellurium, r²SCAN's split-off energies were typically 5% under the measured ones (in Carrier and Wei, arXiv:cond-mat/0403409), while its gaps are usually too narrow, and its spin splittings have had only one test against measurement (Sakano et al., arXiv:1205.3005)."}, "notes": ["The bands, and so the gap, were made self-consistent with spin–orbit coupling, with no atom moved.", "The crystal has an inversion, which with time reversal keeps every level twofold, so no band's spins are split.", "Coordinates of k are in the reciprocal axes of the conventional cell.", "The remaining notes are on the crystal's structure and ground state.", "r²SCAN puts Cu's and Ag's filled d levels too high, so such a compound's gap is typically 0.6 to 1.1 eV too narrow, and can close."], "caution": "The crystal's structure or ground state is in some doubt; see the notes after the results.", "values": {"r²SCAN_gap_without_the_coupling_eV": 0.37, "r²SCAN_gap_with_the_coupling_eV": 0.36, "valence_top_at": "near k = (0.33, 0, −0.29)", "conduction_bottom_at": "Γ", "valence_spin_splitting_meV": 0, "valence_spin_splitting_coefficient_α_eV_Å": 0, "conduction_spin_splitting_meV": 0, "conduction_spin_splitting_coefficient_α_eV_Å": 0}, "structure": {"cell": {"a": 16.639, "b": 4.396, "c": 8.995, "beta": 113.53}, "sites": [["Rb", "4i", 0.1351, 0, 0.0476], ["Ag", "4i", 0.0585, 0, 0.406], ["Ag", "4i", 0.3112, 0, 0.561], ["Ag", "4i", 0.4094, 0, 0.3585], ["Se", "4i", 0.1992, 0, 0.6996], ["Se", "4i", 0.4799, 0, 0.7808]], "relaxed_in": "r²SCAN", "starting_structure": "a measured one from the Crystallography Open Database"}, "ground_state": {"method": "r²SCAN", "program": "dft", "energy_above_hull_meV_per_atom": 0, "magnetic_order": "none"}, "notes_on_the_results": {"notes": ["Without the coupling, neither edge is a threefold level that lies clear of the other bands, so no split-off energy is given.", "The remaining notes are on the crystal's structure and ground state.", "Learned potentials relaxed some other structures of this formula and put them higher, and DFT didn't calculate them, so one may still be lower."]}, "run_times": {"this_property": ["r²SCAN+SOC single point with band energies (12 atoms, 60 k-points, with a search for the band edges over many further k-points): 23 s on 16 vCPUs (AMD EPYC)."]}}